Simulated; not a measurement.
{"formula": "Rb4Mg3SnCl12", "space_group": "Im-3m", "property": "Mössbauer parameters", "of": {"nucleus": "119Sn"}, "method": {"name": "r²SCAN+rVV10", "program": "dft", "known_error": "In our tests its isomer shifts missed 27 measured ones by 0.12 mm/s on average, and its splittings were typically a quarter off, and too large for tin(II)."}, "notes": ["The parameters are for atoms at rest. Velocities are for the γ ray of 23.87 keV.", "The isomer shift is against CaSnO₃ or SnO₂, from the density at the nucleus by a straight line that is fitted to the measured shifts of 27 sites. How well it ranks similar crystals hasn't been tested.", "The values leave out spin–orbit coupling.", "The remaining notes are on the crystal's structure and ground state.", "The gap of a halide in r²SCAN+rVV10 is typically 25 to 35% too narrow, by our tests.", "With spin–orbit coupling a gap in r²SCAN+rVV10 is usually too narrow, so it needn't be nearer the real one than the gap without."], "structure": {"cell": {"a": 10.226}, "sites": [["Rb", "8c", 0.25, 0.25, 0.25], ["Mg", "6b", 0, 0.5, 0.5], ["Sn", "2a", 0, 0, 0], ["Cl", "12d", 0.25, 0, 0.5], ["Cl", "12e", 0.2654, 0, 0]], "relaxed_in": "r²SCAN+rVV10", "starting_structure": "a calculated one from the Alexandria database"}, "values": {"sites": {"Sn": {"isomer_shift_mm_per_s": 4.44, "quadrupole_splitting_mm_per_s": 0}}}, "ground_state": {"method": "r²SCAN+rVV10", "program": "dft", "energy_above_hull_meV_per_atom": 33, "magnetic_order": "none"}, "notes_on_the_results": {"notes": ["By Löwdin's projections, Sn's valence shell holds 1.93 s and 1.37 p electrons. These counts move charge from anions to cations, so they compare only between sites with like neighbours, and to about 0.03 electron. In a few test crystals an s electron was worth about +3.6 mm/s of shift, and a p electron −0.4."]}, "run_times": {"this_property": ["r²SCAN+rVV10 single point with electric field gradients (20 atoms, 5×5×5 k-mesh): 22 s on 4 vCPUs (Intel Xeon).", "r²SCAN+rVV10 single point (20 atoms, 5×5×5 k-mesh): 31 s on 4 vCPUs (Intel Xeon).", "Together these used 3.5 vCPU-minutes."]}}